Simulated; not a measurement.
{"formula": "RhSeF", "space_group": "P3m1", "property": "Seebeck coefficient against doping and temperature", "of": {"carriers": "holes"}, "method": {"name": "Boltzmann equation at a constant relaxation time, on r²SCAN's bands with spin–orbit coupling and without rVV10", "program": "The DFT code and BoltzTraP2 26.3.1", "known_error": "In our tests on 18 doped crystals with gaps under 1 eV in r²SCAN, it missed 76 measured coefficients by 24 μV/K in the median, and nine in ten by under 100."}, "notes": ["BoltzTraP2 interpolated the bands from 201 k-points that symmetry leaves distinct, and misses further points near the edges by about 1 meV.", "Each mass is that of one parabolic band with as many holes and the same conductivity or Seebeck coefficient. Those are of the holes alone, and count the undoped crystal's own among them.", "The values without an axis are for grains of all orientations side by side.", "While one sign of carrier conducts, the coefficient depends on how the relaxation time changes with energy, and not on its length. The second set of values has scattering in proportion to the density of states, which in doped crystals missed measurements by more, nearly always falling short, and sometimes had the wrong sign.", "Doping only moves the Fermi level in the static crystal's bands, which is crude at 10²¹ per cm³. Phonon drag and polarons are left out, and whether the crystal can be so doped or so heated isn't calculated."], "caution": "Some of these results are doubtful; see the notes after them.", "structure": {"cell": {"a": 3.394, "c": 4.834}, "sites": [["Rh", "1a", 0, 0, 0], ["Se", "1b", "1/3", "2/3", 0.2677], ["F", "1c", "2/3", "1/3", 0.7602]], "relaxed_in": "r²SCAN+rVV10", "starting_structure": "a calculated one from the Open Quantum Materials Database"}, "values": {"net_doping_per_cm3": [1e+18, 1e+19, 1e+20, 1e+21], "seebeck_coefficient_microvolt_per_K": {"300 K": [488, 293, 120, 35], "600 K": [582, 385, 198, 75], "900 K": [460, 448, 260, 118]}, "seebeck_coefficient_with_scattering_by_density_of_states_microvolt_per_K": {"300 K": [435, 242, 79, -4], "600 K": [522, 326, 140, 2], "900 K": [488, 377, 186, 25]}, "seebeck_coefficient_by_axis_microvolt_per_K": {"a": {"300 K": [496, 301, 128, 45], "600 K": [597, 400, 214, 95], "900 K": [427, 472, 285, 144]}, "c": {"300 K": [482, 286, 112, 18], "600 K": [567, 370, 181, 40], "900 K": [501, 420, 229, 69]}}, "conductivity_over_relaxation_time_1e18_per_ohm_m_s": {"300 K": [0.03, 0.3, 2.8, 19], "600 K": [0.027, 0.27, 2.5, 18], "900 K": [0.029, 0.22, 2.1, 15]}, "conductivity_over_relaxation_time_by_axis_1e18_per_ohm_m_s": {"a": {"300 K": [0.02, 0.2, 2.0, 18], "600 K": [0.02, 0.2, 1.9, 17], "900 K": [0.024, 0.18, 1.8, 15]}, "c": {"300 K": [0.05, 0.49, 4.4, 22], "600 K": [0.041, 0.4, 3.7, 19], "900 K": [0.038, 0.31, 2.9, 16]}}, "undoped_seebeck_coefficient_microvolt_per_K": {"600 K": 30, "900 K": -55}, "undoped_seebeck_coefficient_with_scattering_by_density_of_states_microvolt_per_K": {"600 K": 304, "900 K": 218}, "undoped_seebeck_coefficient_by_axis_microvolt_per_K": {"a": {"600 K": -164, "900 K": -161}, "c": {"600 K": 318, "900 K": 130}}, "undoped_conductivity_over_relaxation_time_1e18_per_ohm_m_s": {"600 K": 0.00041, "900 K": 0.018}, "undoped_conductivity_over_relaxation_time_by_axis_1e18_per_ohm_m_s": {"a": {"600 K": 0.00036, "900 K": 0.018}, "c": {"600 K": 0.00049, "900 K": 0.02}}, "undoped_carriers_of_each_sign_per_cm3": {"600 K": 8000000000000000.0, "900 K": 4.1e+17}, "fermi_level_below_the_valence_band_top_eV": {"300 K": [-0.08, -0.02, 0.07, 0.3], "600 K": [-0.22, -0.1, 0.04, 0.27], "900 K": [-0.38, -0.21, -0.02, 0.23]}, "conductivity_mass_in_electron_masses": {"300 K": [0.93, 0.94, 1.0, 1.5], "600 K": [1.1, 1.1, 1.1, 1.6], "900 K": [1.3, 1.3, 1.3, 1.8]}, "seebeck_mass_in_electron_masses": {"300 K": [0.96, 0.96, 0.97, 1.2], "600 K": [0.99, 1.0, 1.0, 1.3], "900 K": [1.1, 1.1, 1.1, 1.5]}, "highest_power_factor_over_relaxation_time_1e10_W_per_m_K2_s": {"300 K": 4.1, "600 K": 11, "900 K": 21}, "doping_at_that_power_factor_per_cm3": {"300 K": 7e+19, "600 K": 2e+20, "900 K": 1e+21}, "seebeck_coefficient_at_that_power_factor_microvolt_per_K": {"300 K": 140, "600 K": 140, "900 K": 118}, "gap_of_these_bands_eV": 0.97}, "ground_state": {"method": "r²SCAN+rVV10", "program": "dft", "energy_above_hull_meV_per_atom": 0, "magnetic_order": "none"}, "notes_on_the_results": {"notes": ["The undoped crystal's own electrons and holes change the coefficient by 10 μV/K or more up to 10¹⁸ per cm³ at 900 K, and the second set's often at heavier doping and lower temperature too. Those values hang on the gap, and on giving electrons and holes the same relaxation time. r²SCAN usually makes a gap too narrow. HSE06 gives these bands a gap of 1.67 eV.", "The bands have a gap of 0.97 eV, against a gap of 1.01 eV without spin–orbit coupling.", "Within 0.3 eV of their top, the valence bands have maxima at Γ (one valley).", "The undoped values hang on the gap, and the coefficient above all on the assumption that electrons and holes have the same relaxation time. At 900 K the two sets disagree even in its sign, so the bands alone don't settle it. At 600 K they hold only for a perfect crystal, since a real one's defects can outnumber so few carriers. At 300 K the gap is too wide for the sums to give them.", "The highest power factor is sought among the dopings of 10¹⁷ to 10²¹ per cm³ that give the coefficient the carriers' own sign, and leave the Fermi level within 0.5 eV of the gap. At 900 K it is still rising at one of those limits.", "The remaining notes are on the crystal's structure and ground state.", "In our tests on compounds of Rh, Ir, Pd, Pt or Au with oxygen or a halogen, so narrow a gap in r²SCAN+rVV10 was typically 45 to 65% narrower than HSE06's, which may itself be too wide."]}, "run_times": {"this_property": ["r²SCAN single point, 2 runs (3 atoms): 4 s (240 k-points) and 7 s (972 k-points) on 4 vCPUs (AMD EPYC).", "r²SCAN single point with band energies, 2 runs (3 atoms, 240 k-points): 6 s (bands at 6 k-points) and 7 s (bands at 132 k-points) on 4 vCPUs (AMD EPYC).", "r²SCAN+SOC single point with band energies, 3 runs (3 atoms, 240 k-points): from 8 s (bands at 3 k-points) to 19 s (bands at 137 k-points) on 4 vCPUs (AMD EPYC), summing to 40 s.", "BoltzTraP2, band interpolation and Boltzmann transport (3 atoms, 10 bands, 201 irreducible k-points): 15 s on 4 vCPUs (Intel Xeon).", "BoltzTraP2, band interpolation and search for valleys (3 atoms, 10 bands, 201 irreducible k-points): 5 s on 4 vCPUs (Intel Xeon).", "Together these used 5.6 vCPU-minutes."]}}